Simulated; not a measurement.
{"molecule": "In(SiMe3)Cl2", "what": "The cross section and rate for the ionisation of dichloro(trimethylsilyl)indium by electrons, with its polarisability, in the gas", "formula": "C3H9Cl2InSi", "ligands": {"SiMe3": "trimethylsilyl"}, "about": "Each species is calculated as one molecule in vacuum, in its lowest form found. Molecules are chosen to fill series, and some have never been made.", "series": ["The ions of M(SiMe3)Cl2, in the gas", "The ions of InCl2X, in the gas", "The ions of In(SiMe3)X2, in the gas"], "method": {"structure": "The lowest form found of the neutral, a singlet, from starts that the learned potential OrbMol-v2 proposed. It was relaxed in ωB97X-D3(BJ), in PySCF.", "cross_section": "The binary-encounter-Bethe (BEB) model of Kim and Rudd (Phys. Rev. A 50, 3954), a formula with no fitted constant, on the binding and kinetic energies of Hartree–Fock orbitals from PySCF 2.15.1. Those are in def2-TZVP. The level with the largest share (97%) of the orbital that ωB97X-D3(BJ)'s ion lacks is moved to ωB97M-V's vertical ionisation energy, as is any that lies above that, and the others keep Hartree–Fock's energies, which are often too deep. The rates depend strongly on those levels, so they're rougher than the peak. It's the total over all the ions that a collision gives, but leaves out excitation followed by autoionisation. Orbitals of like energies are listed together. Atoms beyond Ne have that basis uncontracted, and SBKJC core potentials, after Huo and Kim (Chem. Phys. Lett. 319, 576). Ionisation from those cores is left out.", "on_G₀W₀'s_levels": "The same sum, on ωB97X-D3(BJ)'s orbitals in that basis, with their binding energies from PySCF's G₀W₀ (density-fitted, by analytic continuation), and with no level moved. Each estimates a band of the photoelectron spectrum, without spin–orbit coupling, though beyond about 20 eV a real band often breaks up into satellites. Levels that DFT puts deeper than 40 eV only keep DFT's energies, and are marked so. A level's make-up is Löwdin's, in the free atoms' orbitals.", "dipole_and_polarisability": "ωB97M-V without its VV10 term, in PySCF, with all electrons in x2c-TZVPPall and diffuse functions. The polarisability is the electronic part alone, from the dipole in small static fields."}, "checks_against_measurements": ["On 13 measured peak cross sections of main-group molecules (etchants, CO2 and halides of Si, Ga, Ge and Sn), BEB on Hartree–Fock's levels is off by a mean of 1.54 Å² (20.6%), and it misses the limits that were set beforehand (20% in values, 50% in their differences, and 85% of those with the right sign). Its mean signed error is -9.8%, and its largest is 3.71 Å². Its differences between related molecules are 38% off, and 10 of the 11 that are clearly not zero have the right sign. On those 13, BEB on G₀W₀'s levels is off by 22.7%, and misses the limits too. On 7 more (alcohols, oxides of nitrogen and C2H2), which are too few to judge, the two are off by 12.5% and 20.6%, or 16.1% and 19.5% with a rough value for SiMe4.", "The rates, and the cross sections away from the peak, aren't checked.", "On 240 measured photoelectron bands up to 20 eV, of 50 small closed-shell molecules with no metal (matched in order), G₀W₀ is off by a mean of 0.24 eV (1.6%) and at most 1.0 eV, which passes the limit of 3% that was set beforehand. On 58 measured first bands of closed shells, many with heavy atoms, G₀W₀ is off by a mean of 0.15 eV (1.3%) and at most 0.5 eV, which passes the limit of 3% that was set beforehand. Radicals' aren't checked.", "On 16 measured polarisabilities (of hydrides, halides, three metallocenes and OsO4), ωB97M-V is off by a mean of 0.31 Å³ (3.6%), which passes the limit of 6% that was set beforehand, as do its trends. It had no case like this one, so this counts as unchecked."], "vertical_ionisation_energy_eV": {"ωB97M-V": 9.49, "PBE0-D3(BJ)": 9.25, "r²SCAN-D4": 9.08, "B2GP-PLYP-D3(BJ)": 9.44, "CCSD(T)": 9.57}, "Hartree–Fock_orbitals_[binding_eV,kinetic_eV,electrons]": [[10.0, 24.6, 2, "moved to the ionisation energy"], [11.7, 24.0, 4], [12.3, 22.0, 4], [12.5, 27.9, 4], [12.8, 25.3, 2], [14.7, 22.4, 2], [15.2, 26.2, 4], [15.4, 25.7, 2], [15.9, 24.0, 4], [16.3, 22.3, 2], [17.9, 19.3, 2], [25.8, 33.2, 4], [27.0, 29.4, 2], [27.3, 58.7, 2], [27.9, 56.5, 2], [28.9, 121.6, 6], [29.7, 78.9, 4], [98.3, 89.6, 6], [145.6, 59.7, 2], [305.5, 435.9, 6]], "BEB_cross_section_Å²": {"10 eV": 0.0879, "12 eV": 0.502, "15 eV": 2.76, "20 eV": 7.81, "30 eV": 14.6, "50 eV": 20.3, "70 eV": 21.3, "100 eV": 20.6, "200 eV": 16.3, "500 eV": 9.55, "1000 eV": 5.8}, "its_peak": {"eV": 72, "Å²": 21.3}, "BEB_rate_coefficient_for_Maxwellian_electrons_m³_per_s": {"kT = 2 eV": {"value": 4.3e-16, "with_the_methods'_highest_and_lowest_ionisation_energies": [4.2e-16, 4.9e-16]}, "kT = 3 eV": {"value": 3.9e-15, "with_the_methods'_highest_and_lowest_ionisation_energies": [3.8e-15, 4.1e-15]}, "kT = 5 eV": {"value": 2.7e-14, "with_the_methods'_highest_and_lowest_ionisation_energies": [2.7e-14, 2.8e-14]}, "kT = 10 eV": {"value": 1.5e-13, "with_the_methods'_highest_and_lowest_ionisation_energies": [1.5e-13, 1.5e-13]}}, "on_G₀W₀'s_levels": {"G₀W₀_levels_[binding_eV,kinetic_eV,electrons,make-up]": [[9.7, 26.1, 2, "39% Cl 3p, 25% Si 3p"], [10.9, 24.4, 4, "99% Cl 3p"], [11.4, 22.2, 4, "84% Cl 3p"], [11.7, 28.5, 4, "56% C 2p"], [12.0, 25.9, 2, "61% Cl 3p, 21% C 2p"], [13.9, 23.1, 2, "51% Cl 3p, 22% In 5s"], [14.4, 26.8, 4, "59% C 2p, 38% H 1s"], [14.5, 26.3, 2, "60% C 2p, 37% H 1s"], [15.0, 24.3, 4, "59% C 2p, 33% H 1s"], [15.3, 22.2, 2, "52% C 2p, 26% H 1s"], [16.5, 19.8, 2, "43% C 2p, 25% Si 3s"], [22.7, 34.2, 4, "52% C 2s, 37% H 1s"], [23.2, 69.4, 2, "47% Cl 3s, 46% In 4d"], [23.6, 32.7, 2, "46% C 2s, 30% H 1s"], [23.9, 74.6, 2, "53% In 4d, 39% Cl 3s"], [25.1, 118.8, 6, "98% In 4d"], [25.3, 62.9, 4, "49% In 4d, 44% Cl 3s"], [86.0, 89.9, 6, "100% In 4p", "DFT's"], [129.1, 60.5, 2, "99% In 4s", "DFT's"], [279.6, 435.5, 6, "99% C 1s", "DFT's"]], "BEB_cross_section_Å²": {"10 eV": 0.0499, "12 eV": 0.829, "15 eV": 3.76, "20 eV": 9.55, "30 eV": 17.2, "50 eV": 23.0, "70 eV": 24.0, "100 eV": 23.0, "200 eV": 18.0, "500 eV": 10.5, "1000 eV": 6.36}, "its_peak": {"eV": 69, "Å²": 24.0}, "BEB_rate_coefficient_for_Maxwellian_electrons_m³_per_s": {"kT = 2 eV": 5.8e-16, "kT = 3 eV": 5e-15, "kT = 5 eV": 3.3e-14, "kT = 10 eV": 1.7e-13}, "agreement": "Its first level, at 9.68 eV, is 2% above ωB97M-V's vertical ionisation energy. Its peak is 12% above that on Hartree–Fock's levels, and its rate at kT = 3 eV is 29% above theirs."}, "in_ωB97M-V": {"dipole_moment_D": 5.88, "mean_polarisability_Å³": 19.9}, "atoms_in_ωB97X-D3(BJ)_Å": "In 0.000 0.000 0.000; C 1.923 -1.155 2.779; Si 1.891 -1.413 0.926; C 3.479 -0.811 0.145; C 1.549 -3.200 0.502; H 2.747 -1.739 3.222; H 0.985 -1.485 3.252; H 2.083 -0.096 3.036; H 4.336 -1.372 0.554; H 3.643 0.259 0.349; H 3.472 -0.952 -0.947; H 0.588 -3.534 0.922; H 1.514 -3.356 -0.588; H 2.344 -3.845 0.911; Cl -2.106 -0.747 -0.666; Cl 0.076 2.312 -0.306", "run_times": ["ωB97X-D3(BJ) relaxations of a neutral species, with its vibrations, and its single points in four functionals and with spin–orbit coupling, and its ions at that structure, its Hartree–Fock orbitals and its dipole in small fields, in PySCF (16 atoms): 639 s on 8 vCPUs (AMD EPYC).", "ωB97X-D3(BJ) single points of a neutral and its cation, with the neutral's Hartree–Fock orbitals and G0W0 levels, in PySCF (16 atoms): 201 s on 8 vCPUs (Intel Xeon)."]}